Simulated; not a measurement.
{"formula": "LaCrIrO6", "space_group": "P-31c", "property": "relaxed structure and formation energy", "method": {"name": "r²SCAN+U (U = 1 eV on Cr)", "program": "our DFT code", "known_error": "On oxides and halides with a U in our tests, it missed measured formation enthalpies by 0.03 eV per atom and volumes by 1% on average. Its competing phases and elements may have used any of our builds. Put on one zero, their energies agreed within 0.13 meV per atom in nine of ten, but about one magnetic run in fifty ended in another state."}, "notes": ["A learned potential took the relaxation's first steps, and DFT finished it. No distortion of lower symmetry was looked for, except any that an order of spins or orbitals brings, so the crystal may be unstable against one.", "The values with spin–orbit coupling rest on a further run, with no atom moved and the spins started along c. All the others leave it out. In our tests on six compounds, our DFT code and VASP differed by 0.01 eV per atom on average in the coupling's effect on the formation energy.", "The hull is built from a list of measured and predicted phases of these elements, in the same method. Most of those were relaxed by a learned potential and then loosely by DFT, which in a few left the potential's cell as it was.", "The energies of the metals with a U, and of O₂, F₂ and Cl₂, each have a shift that is fitted to measured formation enthalpies.", "The formation energy is relative to double hcp La, Cr's fitted energy, fcc Ir and O₂'s fitted energy.", "Our list of phases has no other structure of this formula, so none was compared.", "The magnetic orders were compared without spin–orbit coupling, which is strong on Ir, and can change which is lowest.", "r²SCAN+U can choose the wrong magnetic order, or give one to a crystal that really has none."], "caution": "Some of these results are doubtful; see the notes after them.", "values": {"formation_energy_eV_per_atom": -2.164, "energy_above_hull_meV_per_atom": 58, "band_gap_eV": 0.47, "gap_is_direct": false, "least_direct_gap_eV": 0.66, "density_g_per_cm3": 6.73, "volume_Å3_per_atom": 13.14, "magnetic_order": "antiferromagnetic", "kind_of_order_is_decided_in_this_method": true, "net_moment_μB_per_formula_unit": 0.0, "formation_energy_with_spin_orbit_eV_per_atom": -2.175, "band_gap_with_spin_orbit_eV": 0.53, "dimensions_of_bonding": 3, "is_polar": false, "nearest_neighbours_Å": {"Ir–O": 1.94, "Cr–O": 1.95, "La–O": 2.44}, "neighbours": {"La": "6 O at 2.44 Å [LaO₆ octahedron, angles 86 to 94°]", "Cr": "6 O at 1.95 Å [CrO₆ octahedron, angles 80 to 95°]", "Ir": "6 O at 1.94 Å [IrO₆ octahedron, angles 81 to 95°]", "O": "1 Ir at 1.94 Å, 1 Cr at 1.95 Å (Ir–O–Cr 100°) and 1 La at 2.44 Å"}, "shortest_distances_of_other_pairs_Å": {"Cr–Ir": 2.97, "La–Cr": 3.93, "La–Ir": 3.93}, "lowest_mixture_of_other_formulas": [{"formula": "CrIr2O6", "space_group": "P4_2/mnm", "share_of_atoms": 0.5, "formation_energy_eV_per_atom": -1.424, "structure_is_from": "our own calculations"}, {"formula": "La2CrO6", "space_group": "C2/c", "share_of_atoms": 0.5, "formation_energy_eV_per_atom": -3.02, "structure_is_from": "the Materials Project"}], "energy_above_that_mixture_meV_per_atom": 58}, "structure": {"cell": {"a": 5.145, "c": 10.314}, "sites": [["La", "2b", 0, 0, 0], ["Cr", "2c", "1/3", "2/3", 0.25], ["Ir", "2d", "2/3", "1/3", 0.25], ["O", "12i", 0.0024, 0.3732, 0.6466]], "relaxed_in": "r²SCAN+U (U = 1 eV on Cr)", "before_relaxation": {"source": "a calculated one from the Open Quantum Materials Database", "space_group": "P-31c", "cell": {"a": 5.179, "c": 10.231}, "sites": [["La", "2b", 0, 0, 0], ["Cr", "2c", "1/3", "2/3", 0.25], ["Ir", "2d", "2/3", "1/3", 0.25], ["O", "12i", 0.0078, 0.3708, 0.6437]]}}, "notes_on_the_results": {"notes": ["Through its 6 O, La shares corners with 6 Cr and 6 Ir. Through its 6 O, Cr shares edges with 3 Ir, and corners with 6 La. Through its 6 O, Ir shares edges with 3 Cr, and corners with 6 La.", "Occupations of the d shells' natural orbitals, out of 1 for each spin, with U = 1 eV on Cr: Cr, majority 0.94, 0.91 × 2, 0.34 × 2 and minority 0.26 × 2, 0.11 × 2, 0.10.", "The band gap is indirect, from a point near k = (0.67, −0.33, 0.02) to Γ. The least direct gap lies at a point near k = (0, 0, 0.23). Here k is in the reciprocal axes of the conventional cell.", "The crystal has moments on Ir, which has no U, and in our tests on such compounds the gap in r²SCAN+U was typically a third of HSE06's."]}, "run_times": {"relaxation_and_ground_state": ["The learned potential PET-OMat, first guess at the structure, which DFT may not use (18 atoms): 11 s on 4 vCPUs (Intel Xeon).", "Our DFT code, r²SCAN+U single point, 3 runs (18 atoms): from 15 s (150 k-points, light settings) to 16 s (48 k-points, spin-polarised) on 4 vCPUs (AMD EPYC), summing to 47 s.", "Our DFT code, r²SCAN+U single point, 18 runs (spin-polarised): from 10 s (18 atoms, 150 k-points, light settings) to 43 s (36 atoms, 96 k-points, light settings) on 16 vCPUs (AMD EPYC), summing to 6.2 min.", "Our DFT code, r²SCAN+U search for the lowest filling of the orbitals (18 atoms, 12 k-points, spin-polarised, light settings): 41 s on 4 vCPUs (AMD EPYC).", "Our DFT code, r²SCAN+U relaxation, 7 runs: from 14 s (18 atoms, 196 k-points, 6 steps) to 46 s (36 atoms, 54 k-points, spin-polarised, 6 steps) on 16 vCPUs (AMD EPYC), summing to 3.3 min.", "Our DFT code, r²SCAN+U single point with band energies, 3 runs (18 atoms, 196 k-points, spin-polarised): from 10 s (bands at 18 k-points) to 29 s (bands at 73 k-points) on 16 vCPUs (AMD EPYC), summing to 59 s.", "Our DFT code, r²SCAN+U single point with band energies (18 atoms, 75 k-points, bands at 11 k-points, spin-polarised): 33 s on 4 vCPUs (AMD EPYC).", "Our DFT code, r²SCAN+U+SOC single point with band energies (18 atoms, 75 k-points, bands at 11 k-points): 27 s on 16 vCPUs (AMD EPYC).", "Together these used 3.1 vCPU-hours."]}}